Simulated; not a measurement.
{"formula": "Ag4TeO5", "space_group": "C2/c", "property": "surface energy and band edges", "of": {"face": "(1 0 0)", "termination": "half a plane of Ag, with AgO at 0.93 Å beneath it as cut"}, "method": {"name": "r²SCAN on a slab", "program": "dft"}, "notes": ["The cut leaves half of one plane on each side, and a face that ends in a whole plane can have very different values.", "The cut breaks 14.1 Ag–O (2.21 to 2.66 Å) bonds per nm², besides 11.3 Ag–O (2.76 to 2.86 Å) and 8.5 Ag–Ag (2.91 to 3.14 Å) contacts, for the two new faces together.", "The slab is bare and stoichiometric. A learned potential (PET-OMat) chose its cut and starting positions, from which r²SCAN relaxed it, with its middle held.", "The values leave out spin–orbit coupling.", "The remaining notes are on the crystal's structure and ground state.", "r²SCAN puts Cu's and Ag's filled d levels too high, so such a compound's gap is typically 0.8 to 1.5 eV too narrow, and can close."], "caution": "Some of these results are doubtful; see the notes after them.", "values": {"surface_energy_J_per_m2": null, "ionisation_energy_eV": null, "electron_affinity_eV": null}, "structure": {"cell": {"a": 16.045, "b": 6.242, "c": 11.338, "beta": 105.26}, "sites": [["Ag", "4c", 0.25, 0.25, 0], ["Ag", "4e", 0, 0.0795, 0.25], ["Ag", "8f", 0.0625, 0.2319, 0.0284], ["Ag", "8f", 0.0914, 0.3669, 0.754], ["Ag", "8f", 0.2017, 0.1, 0.2306], ["Te", "8f", 0.1499, 0.2761, 0.4947], ["O", "8f", 0.0581, 0.4355, 0.3926], ["O", "8f", 0.0884, 0.1491, 0.6004], ["O", "8f", 0.124, 0.0316, 0.3888], ["O", "8f", 0.1813, 0.4819, 0.1028], ["O", "8f", 0.2392, 0.37, 0.4065]], "relaxed_in": "r²SCAN", "starting_structure": "a calculated one from the Materials Project", "slab": {"atoms": 120, "thickness_A": 23.2, "surface_cell": {"a": 6.24, "b": 11.34, "gamma": 90.0}}}, "ground_state": {"method": "r²SCAN", "program": "dft", "energy_above_hull_meV_per_atom": 10, "magnetic_order": "none"}, "notes_on_the_results": {"notes": ["More than 3.5 Å below the face, neighbouring atoms move 0.7 Å against each other as the slab relaxes, so it may no longer be a piece of this crystal. So its figures are unreliable, and none is given as a value.", "The remaining notes are on the crystal's structure and ground state.", "The ground state's band edges weren't searched for again with spin–orbit coupling, so its gap with that may be too wide."], "on_the_method": {"known_error": "None applies, since it gives no value."}}, "run_times": {"this_property": ["The learned potential PET-OMat, first guess at the structure, which DFT may not use (40 atoms): 18 s on 4 vCPUs (AMD EPYC).", "The learned potential PET-OMat, screening and relaxations of candidate slabs, 5 runs: from 2.9 min (at most 128 atoms, 1 face) to 16 min (at most 128 atoms, 12 faces) on 16 vCPUs, summing to 34 min.", "r²SCAN single point, 16 runs: from 17 s (40 atoms, 75 k-points) to 9.2 min (120 atoms, 27 k-points, cell with vacuum) on 16 vCPUs, summing to 59 min.", "r²SCAN single point, 3 runs: from 79 s (40 atoms, 72 k-points) to 4.3 min (80 atoms, 15 k-points, cell with vacuum) on 4 vCPUs, summing to 7.1 min.", "r²SCAN single point, 2 runs (200 atoms, 27 k-points, cell with vacuum): 11 to 17 min each on 32 vCPUs.", "r²SCAN single point (40 atoms, 459 k-points): 8 s on one H100 GPU.", "r²SCAN relaxation in a fixed cell, 8 runs (cell with vacuum): from 83 s (80 atoms, 8 k-points, 8 steps) to 31 min (200 atoms, 12 k-points, 12 steps) on 16 vCPUs, summing to 64 min.", "r²SCAN single point with band energies, 3 runs: from 10 s (40 atoms, 30 k-points, bands at 1 k-point) to 2.4 min (120 atoms, 15 k-points, bands at 17 k-points, cell with vacuum) on 16 vCPUs, summing to 2.8 min.", "r²SCAN single point with band energies (200 atoms, 27 k-points, bands at 11 k-points, cell with vacuum): 18 min on 32 vCPUs (Intel Xeon).", "HSE06 single point with band energies (40 atoms, 30 k-points, bands at 1 k-point): 77 s on 32 vCPUs (AMD EPYC).", "Together these used 69 vCPU-hours and 8 s of an H100.", "These runs were for 5 cuts of its faces together."]}}